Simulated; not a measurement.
{"formula": "Zr3Fe2Ge4", "space_group": "C2/m", "property": "band gap", "method": {"name": "HSE06, without phonons or spin–orbit coupling", "program": "dft", "known_error": "In our tests HSE06 closed several narrow gaps, of up to 0.3 eV, and an optical one of 0.75 eV. A zero can also be false where the real crystal has a lower symmetry."}, "notes": ["The remaining notes are on the crystal's structure and ground state.", "r²SCAN puts the magnetic metals Cr, Fe and Co too low in energy beside many of their compounds, so one that has been made can seem unstable, most of all where that element is among its competing phases.", "A non-collinear magnetic order, of which none was calculated, may be lower.", "r²SCAN can give a metal moments that are too large, or that the real one lacks, and can choose the wrong order."], "caution": "The crystal's structure or ground state is in some doubt; see the notes after the results.", "structure": {"cell": {"a": 10.107, "b": 4.075, "c": 7.798, "beta": 109.61}, "sites": [["Zr", "2a", 0, 0, 0], ["Zr", "4i", 0.3661, 0, 0.3084], ["Fe", "4i", 0.3148, 0, 0.6393], ["Ge", "4i", 0.0841, 0, 0.3964], ["Ge", "4i", 0.2938, 0, 0.9277]], "relaxed_in": "r²SCAN", "starting_structure": "a calculated one from the Alexandria database"}, "values": {"band_gap_eV": 0.0}, "ground_state": {"method": "r²SCAN", "program": "dft", "energy_above_hull_meV_per_atom": 70, "band_gap_eV": 0.0, "magnetic_order": "antiferromagnetic"}, "notes_on_the_results": {"notes": ["The remaining notes are on the crystal's structure and ground state.", "In its magnetic order, a distortion shifts atoms by up to 0.03 Å, which is averaged out in the structure that is given."]}, "run_times": {"this_property": ["HSE06 single point with band energies (36 atoms, 16 k-points, bands at 14 k-points, spin-polarised): 5.8 min on 32 vCPUs (AMD EPYC).", "HSE06 single point (36 atoms, 16 k-points, spin-polarised): 4.0 min on 32 vCPUs (AMD EPYC).", "Together these used 5.2 vCPU-hours."]}}